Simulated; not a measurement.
{"formula": "Zn2AlAsO6", "space_group": "C2/c", "property": "electric field gradients and quadrupole couplings", "method": {"name": "r²SCAN", "program": "dft", "known_error": "In our tests on 74 crystals, 83 quadrupole couplings of various elements lay typically 10% from the measured ones, and within 25% four times in five, though small ones can be far off."}, "notes": ["The gradients are for atoms at rest. Vzz is the tensor's principal value of largest size. A coupling is the size of eQVzz/h, for the isotope's tabulated quadrupole moment Q (Stone, IAEA, INDC(NDS)-0833, 2021). A site's number counts its element's sites in the structure's order.", "The remaining notes are on the crystal's structure and ground state.", "The gap in r²SCAN is typically 20 to 30% too narrow, by our tests."], "caution": "Some of these results are doubtful; see the notes after them.", "structure": {"cell": {"a": 9.525, "b": 8.597, "c": 4.989, "beta": 97.34}, "sites": [["Zn", "8f", 0.1886, 0.0986, 0.2906], ["Al", "4e", 0, 0.4146, 0.25], ["As", "4e", 0, 0.7623, 0.25], ["O", "8f", 0.1003, 0.2667, 0.0804], ["O", "8f", 0.1033, 0.4153, 0.6149], ["O", "8f", 0.1238, 0.105, 0.6459]], "relaxed_in": "r²SCAN", "starting_structure": "a calculated one from the Alexandria database"}, "values": {"sites": {"Zn": {"Vzz_1e21_V_per_m2": -2.98, "asymmetry": 0.41, "isotope": "67Zn", "quadrupole_coupling_size_MHz": 8.8, "highest_NQR_line_MHz": 2.56}, "Al": {"Vzz_1e21_V_per_m2": 1.87, "asymmetry": 0.03, "isotope": "27Al", "quadrupole_coupling_size_MHz": 6.61, "highest_NQR_line_MHz": 1.98}, "As": {"Vzz_1e21_V_per_m2": 3.73, "asymmetry": 0.97, "Vzz_axis": "along b", "isotope": "75As", "quadrupole_coupling_size_MHz": 28.0, "highest_NQR_line_MHz": 16.0}, "O1": {"Vzz_1e21_V_per_m2": 11.0, "asymmetry": 0.78, "isotope": "17O", "quadrupole_coupling_size_MHz": 6.8, "highest_NQR_line_MHz": 1.86}, "O2": {"Vzz_1e21_V_per_m2": 4.54, "asymmetry": 0.54, "isotope": "17O", "quadrupole_coupling_size_MHz": 2.81, "highest_NQR_line_MHz": 0.801}, "O3": {"Vzz_1e21_V_per_m2": 12.7, "asymmetry": 0.69, "isotope": "17O", "quadrupole_coupling_size_MHz": 7.88, "highest_NQR_line_MHz": 2.19}}}, "ground_state": {"method": "r²SCAN", "program": "dft", "energy_above_hull_meV_per_atom": 41, "magnetic_order": "none"}, "notes_on_the_results": {"notes": ["By Löwdin's projections, As's p orbital along the axis of Vzz holds 0.66 electrons, and the two across it 0.66 each on average. These counts move charge from anions to cations, so they compare only between sites with like neighbours, and to about 0.03 electron. In our tests an imbalance of under 0.2 electron followed the gradient poorly.", "Where the asymmetry is near 1, Vzz's sign and axis say little."]}, "run_times": {"this_property": ["r²SCAN single point with electric field gradients (20 atoms, 196 k-points): 7 s on 16 vCPUs (AMD EPYC).", "r²SCAN single point (20 atoms, 196 k-points): 12 s on 16 vCPUs (AMD EPYC).", "Together these used 5.1 vCPU-minutes."]}}